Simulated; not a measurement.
{"material": "amorphous SrTiO₃", "defect": "F in place of O", "method": "These results are calculated by density functional theory, in the hybrid HSE06 unless a key names another functional. The film is modelled by 6 periodic cells, with no surface, which were chosen from 8 for a low energy and a wide gap. First the learned potential PET-MAD-S 1.6 quenched them from the melt at about 60 K/ps, with springs to keep hot anions from pairing. r²SCAN then aged each by keeping whichever of over 100 local disturbances lowered it, and r²SCAN+rVV10 relaxed it to zero stress. Plain r²SCAN then relaxed its atoms once more. Each site is a random O atom of a cell. The film only relaxes about the defect, and isn't melted or annealed with it, so an impurity that was there during growth may be bonded otherwise. Our plane-wave PAW DFT code relaxed each charge at fixed volume and spin, first in r²SCAN (500 eV) from distorted starts and from the neighbouring charges' structures, and then in HSE06 (450 eV) from the best of those, at Γ. Spin–orbit coupling and zero-point motion are left out. Charged cells have Kumagai and Oba's correction, and vertical levels that of Gake et al., both in our own code, with the film's dielectric constants from perturbation theory in r²SCAN, at Γ in one to three of its cells.", "known_error": "In our tests, mostly on vacancies, H and main-group guests in oxides and nitrides, a site's thermodynamic level in HSE06 moved by 0.05 eV in VASP at the same structures (root mean square), by 0.2 in a cell four times as large, and by 0.2 with 60% more starts, which moved a mean of six sites by 0.1. Most hardly moved, and a few by 1 eV or more. Those starts moved HSE06's vertical levels by 0.4 eV, and formation energies in both HSE06 and r²SCAN by 0.2, apart from two sites in Si₃N₄. Where we compared them, HSE06's gaps of such cells lay from about 1.5 eV under measured ones (SiO₂ and AlN) to about 1 over (Nb₂O₅), so whether a level near an edge is in a real film's gap isn't settled.", "check_against_measurements": "In HSE06, eleven vertical levels in amorphous oxides were 0.9 eV from measured absorption, photoemission and detrapping energies (root mean square), which misses our bar of 0.6, though an absorption also has the attraction that these leave out. The error in a change was 1.2 eV, against 2.1 for predicting none. HSE06's thermodynamic levels in two silicate glasses failed against redox potentials in melts: under 80% of pairs were in order, and changes were worse than predicting none. A melt compensates each charge and these cells don't, and the errors follow the defect's charge, by about 1 eV for each unit.", "definitions": "A level is the Fermi level at which two relaxed charges are equal in energy, whatever barrier lies between them. A vertical level keeps the atoms of its first charge, and has no attraction between electron and hole. Each method's edges are its own highest filled and lowest empty levels of the same cell with nothing added. They can be tail states, and they and the film's own traps can lie on the miscoordinated atoms that a fast quench leaves. U is the level at which a charge gains an electron less that at which it loses one. It is given only at sites where every carrier is on or beside the defect, so its mean needn't be the difference of the mean levels. A carrier counts as spread if under about half of it lies in a sphere of 15 atoms' volume. So small a cell can't hold a shallow, hydrogen-like state. A state with no unpaired electron is spin-restricted. Each method has its own state of each charge, which is the lowest that it found, except that one with a spread carrier has to be 0.7 eV lower to count, and one with a carrier trapped elsewhere 0.5 eV. Charges that weren't tried can be lower, as the film itself can trap further carriers. A bond is any contact within 0.45 Å of the covalent radii's sum that no third atom bridges at over 80°. Formation energies have the Fermi level at the method's own valence edge, and exchange atoms with F₂ molecules and O₂ molecules. They leave out what the glass itself gained, where undoing the defect shows a gain. An atom's spin or share is that in its Voronoi cell.", "charges_tried": ["+1", "0", "−1"], "site": "1 of 6", "place_angstrom": [10.06, -0.73, 5.0], "bonds_of_the_O_that_was_there_in_r2scan": "Ti at 1.80, Ti at 2.05, Sr at 2.94 Å", "the_host_cells_atoms_by_number_of_bonds_in_r2scan": {"O": {"2": 1, "3": 10, "4": 48, "5": 4}, "Sr": {"5": 1, "6": 8, "7": 9, "8": 2, "9": 1}, "Ti": {"4": 3, "5": 17, "6": 1}}, "structure_before_relaxing_made_from_the_r2scan_host": {"lattice_angstrom": [[11.994, 0.197, -0.07], [0.201, 11.336, -0.005], [-0.07, -0.004, 11.372]], "positions_angstrom": {"O1": [6.09, 8.3, 1.31], "O2": [8.15, 10.13, 2.03], "O3": [11.66, 6.28, 7.57], "O4": [7.98, 3.08, 9.49], "O5": [3.28, 1.08, 1.84], "O6": [11.63, 4.36, 5.38], "O7": [2.01, 10.99, 9.02], "O8": [2.81, 3.85, 11.35], "O9": [4.29, 8.59, 3.77], "O10": [4.57, 6.21, 6.35], "O11": [7.09, 2.88, 3.78], "O12": [4.93, 10.62, 11.41], "O13": [2.31, 11.49, 6.18], "O14": [8.12, 6.04, 11.34], "O15": [1.12, 10.56, 0.79], "O16": [10.09, 4.33, 10.76], "O17": [11.24, 0.11, 7.97], "O18": [6.34, 3.1, 7.26], "O19": [0.9, 2.16, 8.48], "O20": [9.25, 8.57, 6.23], "O21": [9.56, 2.93, 4.23], "O22": [7.79, 4.93, 5.82], "O23": [4.37, 6.12, -0.12], "O24": [10.22, 0.07, 12.96], "O25": [8.97, 10.88, 7.54], "O26": [0.01, 1.77, 0.14], "O27": [7.5, 10.69, 4.61], "O28": [1.39, 10.62, 3.68], "O29": [4.81, 1.34, 4.69], "O30": [5.45, 10.7, 2.8], "O31": [4.74, 3.23, 2.61], "O32": [8.25, 8.43, 8.92], "O33": [5.12, 7.76, 8.53], "O34": [9.58, 11.14, 10.25], "O35": [4.48, 2.45, 9.77], "O36": [12.39, 13.31, 2.86], "O37": [6.13, 3.93, 0.17], "O38": [0.68, 5.22, 2.01], "O39": [6.35, 1.45, 1.65], "O40": [8.4, 3.33, 1.28], "O41": [7.12, 8.16, 4.42], "O42": [5.22, 9.85, 6.03], "O43": [9.83, 8.31, 3.54], "O44": [2.27, 2.15, 4.55], "O45": [6.62, 10.97, 8.75], "O46": [-0.22, 1.33, 5.84], "O47": [4.57, 4.8, 8.81], "O48": [4.4, 1.14, 7.47], "O49": [8.0, 5.59, 8.46], "O50": [9.63, 3.23, 7.26], "O51": [2.21, 7.55, 1.83], "O52": [7.51, 9.99, 11.02], "O53": [2.61, 8.08, 7.53], "O54": [3.04, 5.38, 3.61], "O55": [10.24, 8.73, 0.45], "O56": [9.45, 5.47, 3.42], "O57": [0.33, 7.6, 9.86], "O58": [11.9, 8.99, 7.14], "O59": [0.78, 7.37, 4.32], "O60": [3.47, 3.27, 6.62], "O61": [6.75, 5.18, 2.92], "O62": [2.16, 5.92, 8.65], "Sr63": [9.96, 6.74, 9.65], "Sr64": [6.41, 1.33, 10.59], "Sr65": [4.73, 6.64, 2.34], "Sr66": [5.03, 4.28, 4.93], "Sr67": [2.3, 3.32, 2.38], "Sr68": [2.48, 8.97, 5.35], "Sr69": [6.99, 7.32, 6.85], "Sr70": [1.75, 6.1, 11.19], "Sr71": [6.67, 0.59, 6.54], "Sr72": [11.78, 9.18, 2.56], "Sr73": [-0.04, 9.91, 10.06], "Sr74": [8.47, 0.95, 3.17], "Sr75": [4.3, 10.08, 8.4], "Sr76": [3.23, 9.9, 1.84], "Sr77": [10.38, 2.11, 9.43], "Sr78": [2.38, 1.46, 10.65], "Sr79": [1.27, 4.2, 7.23], "Sr80": [10.74, 3.95, 1.96], "Sr81": [6.41, 7.42, 10.43], "Sr82": [8.27, 7.2, 2.15], "Sr83": [10.73, 6.7, 5.3], "Ti84": [4.41, 4.39, 10.7], "Ti85": [0.86, 7.32, 8.16], "Ti86": [8.32, 4.26, 11.03], "Ti87": [5.77, 9.5, 4.38], "Ti88": [11.96, 0.8, 1.38], "Ti89": [1.63, 6.36, 3.08], "Ti90": [0.91, 0.54, 7.72], "Ti91": [4.81, 1.26, 2.72], "Ti92": [3.47, 1.47, 5.9], "Ti93": [6.34, 10.05, 1.13], "Ti94": [9.3, 10.22, 0.55], "Ti95": [7.97, 4.0, 7.76], "Ti96": [8.2, 10.2, 9.12], "Ti97": [0.95, 0.9, 4.45], "Ti98": [10.62, 2.98, 5.68], "Ti99": [3.86, 6.63, 7.9], "Ti100": [8.18, 4.41, 4.14], "Ti101": [8.75, 9.27, 4.61], "Ti102": [10.47, 10.13, 6.71], "Ti103": [6.5, 3.46, 2.02], "Ti104": [4.69, 3.03, 8.06], "F105": [10.06, -0.73, 5.0]}}, "gap_in_hse06_ev": 4.8, "gap_in_r2scan_ev": 3.48, "levels": [{"charges": "+1/0", "above_valence_edge_in_hse06_ev": 4.06, "below_conduction_edge_in_hse06_ev": 0.74, "above_valence_edge_in_r2scan_ev": 3.51, "notes_on_hse06": ["Here the spin changes on the atoms beside the F, and hardly on the F itself."]}, {"charges": "0/−1", "above_valence_edge_in_hse06_ev": 3.84, "below_conduction_edge_in_hse06_ev": 0.96, "above_valence_edge_in_r2scan_ev": 3.18, "notes_on_hse06": ["Here a carrier lies mainly on the film's atoms beyond the defect's first neighbours at charge −1, in a trap that the film has anyway or that the defect made."]}, {"charges": "+1/−1", "above_valence_edge_in_hse06_ev": 3.95, "below_conduction_edge_in_hse06_ev": 0.85, "above_valence_edge_in_r2scan_ev": 3.35, "notes_on_hse06": ["Here a carrier lies mainly on the film's atoms beyond the defect's first neighbours at charge −1, in a trap that the film has anyway or that the defect made."]}], "vertical_levels": [{"from_charge": "0", "to_charge": "+1", "above_valence_edge_in_hse06_ev": 2.2, "below_conduction_edge_in_hse06_ev": 2.6}], "states_in_hse06": [{"charge": "+1", "unpaired_electrons": 0, "lowest_of_the_charges_tried_at_fermi_levels": "below 3.95 eV", "formation_energy_in_hse06_ev": -4.37, "formation_energy_in_r2scan_ev": -3.56, "correction_included_in_hse06_ev": 0.06, "bonds_of_the_added_F": "Ti at 2.04, Ti at 2.08 Å", "unpaired_electrons_tried_in_either_method": [0], "starts": {"HSE06": 1, "r²SCAN": 8}, "largest_force_ev_per_angstrom": 0.041, "relaxed_positions_of_atoms_that_moved_over_0.15_angstrom": {"O2": [8.07, 10.28, 1.79], "O4": [8.08, 3.33, 9.55], "O12": [5.01, 10.52, 11.23], "O14": [8.28, 6.1, 11.35], "O16": [10.25, 4.36, 10.91], "O17": [11.28, -0.02, 8.11], "O18": [6.41, 3.08, 7.41], "O20": [9.09, 8.51, 6.33], "O22": [7.64, 4.92, 5.83], "O25": [8.97, 11.16, 7.5], "O27": [7.63, 10.77, 4.55], "O30": [5.52, 10.68, 2.63], "O32": [9.76, 9.15, 8.83], "O34": [9.2, 11.58, 10.39], "O43": [9.77, 8.49, 3.57], "O49": [8.02, 5.8, 8.38], "O50": [9.62, 3.38, 7.28], "O52": [7.69, 9.5, 10.79], "O55": [10.38, 8.86, 0.45], "Sr64": [6.54, 1.54, 10.57], "Sr69": [6.82, 7.23, 6.63], "Sr73": [0.05, 9.82, 10.16], "Sr74": [8.41, 1.05, 3.01], "Sr75": [4.43, 10.09, 8.48], "Sr80": [10.75, 4.0, 2.18], "Sr81": [6.31, 7.04, 10.41], "Ti86": [8.5, 4.33, 11.14], "Ti93": [6.37, 9.89, 0.88], "Ti95": [7.99, 4.15, 7.79], "Ti96": [8.37, 10.52, 9.11], "Ti102": [10.4, 9.84, 7.22], "F105": [10.11, -0.86, 5.28]}}, {"charge": "0", "unpaired_electrons": 1, "carriers": "on or beside the defect", "formation_energy_in_hse06_ev": -0.31, "formation_energy_in_r2scan_ev": -0.05, "bonds_of_the_added_F": "Ti at 2.05, Ti at 2.13, Sr at 2.85 Å", "atoms_with_most_spin": [{"atom": "Ti102", "spin": 0.89, "from_the_added_atom_angstrom": 2.1, "bonds": "O at 1.87, O at 1.89, F at 2.05, O at 2.08, O at 2.17 Å"}], "other_minima": [{"uncorrected_energy_over_this_in_hse06_ev": -0.14, "unpaired_electrons": 1, "carriers": "some trapped elsewhere in the film"}], "unpaired_electrons_tried_in_either_method": [1], "starts": {"HSE06": 2, "r²SCAN": 13}, "largest_force_ev_per_angstrom": 0.014}, {"charge": "−1", "unpaired_electrons": 2, "carriers": "some trapped elsewhere in the film", "lowest_of_the_charges_tried_at_fermi_levels": "above 3.95 eV", "formation_energy_in_hse06_ev": 3.53, "formation_energy_in_r2scan_ev": 3.14, "correction_included_in_hse06_ev": 0.14, "bonds_of_the_added_F": "Ti at 2.05, Ti at 2.09 Å", "atoms_with_most_spin": [{"atom": "Ti95", "spin": 0.89, "from_the_added_atom_angstrom": 6.2, "bonds": "O at 1.82, O at 2.01, O at 2.04, O at 2.11, O at 2.17 Å"}, {"atom": "Ti94", "spin": 0.78, "from_the_added_atom_angstrom": 5.0, "bonds": "O at 1.80, O at 1.92, O at 2.02, O at 2.09, O at 2.22 Å"}], "other_minima": [{"uncorrected_energy_over_this_in_hse06_ev": 0.33, "unpaired_electrons": 2}, {"uncorrected_energy_over_this_in_hse06_ev": 0.9, "unpaired_electrons": 2, "carriers": "on or beside the defect"}, {"uncorrected_energy_over_this_in_hse06_ev": 0.96, "unpaired_electrons": 2, "carriers": "on or beside the defect"}], "unpaired_electrons_tried_in_either_method": [0, 2], "starts": {"HSE06": 4, "r²SCAN": 17}, "largest_force_ev_per_angstrom": 0.036, "relaxed_positions_of_atoms_that_moved_over_0.15_angstrom": {"O1": [6.17, 8.06, 1.06], "O2": [7.71, 10.58, 1.27], "O4": [8.2, 3.33, 9.7], "O8": [2.66, 3.73, 11.33], "O12": [4.87, 10.35, 11.11], "O14": [8.39, 6.04, 11.4], "O15": [1.15, 10.46, 0.91], "O16": [10.44, 4.28, 11.05], "O18": [6.4, 3.03, 7.48], "O22": [7.64, 4.96, 5.79], "O23": [4.13, 6.02, -0.1], "O25": [8.92, 11.03, 7.34], "O26": [0.05, 1.47, -0.05], "O27": [7.66, 10.78, 4.49], "O29": [4.74, 1.52, 4.73], "O30": [5.31, 10.86, 2.98], "O31": [4.65, 3.36, 2.63], "O32": [9.93, 9.19, 8.76], "O34": [9.2, 11.58, 10.25], "O37": [6.02, 4.13, 0.24], "O39": [6.21, 1.66, 1.62], "O43": [9.68, 8.61, 3.4], "O45": [6.74, 11.16, 8.84], "O49": [8.01, 5.94, 8.43], "O52": [7.71, 9.16, 10.4], "O55": [10.45, 8.76, 0.35], "O57": [0.47, 7.57, 9.81], "O58": [12.06, 8.91, 6.98], "Sr63": [10.0, 6.99, 9.75], "Sr64": [6.68, 1.6, 10.62], "Sr69": [6.86, 7.25, 6.66], "Sr70": [1.62, 5.99, 11.21], "Sr74": [8.32, 1.03, 2.86], "Sr75": [4.45, 10.07, 8.49], "Sr77": [10.47, 2.22, 9.38], "Sr80": [10.78, 3.98, 2.3], "Sr81": [6.35, 6.6, 10.31], "Ti84": [4.27, 4.3, 10.75], "Ti86": [8.69, 4.27, 11.21], "Ti93": [6.48, 9.63, 0.3], "Ti94": [9.31, 10.15, 0.29], "Ti95": [8.01, 4.24, 7.8], "Ti96": [8.39, 10.5, 9.01], "Ti102": [10.47, 9.83, 7.15], "Ti103": [6.38, 3.57, 2.03], "F105": [10.18, -0.9, 5.19]}}]}